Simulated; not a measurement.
{"formula": "Nb2VGe2", "space_group": "P4/mbm", "property": "Bader charges", "method": {"name": "r²SCAN, with Bader's analysis of the density", "program": "our DFT code", "known_error": "In our tests on over 100 crystals, our DFT code's and VASP's mean charges of an element differed by 0.01 e in the median, and by about 0.3 e at most, in perchlorates, where our DFT code's match a calculation with all the electrons."}, "notes": ["A Bader charge is not an oxidation state: in a salt it's usually smaller, and in an alloy it also counts how the atoms share the space.", "Our own script averages the atoms' charges, and gives any maximum of the density on a bond between two like atoms of a non-metal or metalloid to those atoms.", "Electrons between the atoms, as in an electride, count as an atom's unless the density has a maximum there.", "The remaining notes are on the crystal's structure and ground state.", "r²SCAN can give a metal moments that are too large, or that the real one lacks, and can choose the wrong order."], "structure": {"cell": {"a": 6.656, "c": 3.609}, "sites": [["Nb", "4g", 0.1686, 0.6686, 0], ["V", "2b", 0, 0, 0.5], ["Ge", "4h", 0.3649, 0.8649, 0.5]], "relaxed_in": "r²SCAN", "starting_structure": "a calculated one from the Alexandria database"}, "values": {"mean_charges_e": {"Nb": 0.84, "V": 0.73, "Ge": -1.2}, "mean_basin_volumes_Å3": {"Nb": 15.6, "V": 12.8, "Ge": 18.0}}, "ground_state": {"method": "r²SCAN", "program": "our DFT code", "energy_above_hull_meV_per_atom": 77, "magnetic_order": "ferromagnetic"}, "run_times": {"this_property": ["Our DFT code, r²SCAN single point with Bader charges (10 atoms, 576 k-points, spin-polarised): 28 s on 16 vCPUs (AMD EPYC)."]}}